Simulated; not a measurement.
{"formula": "Hf4Ti2In3N3", "space_group": "C2/c", "property": "Bader charges", "method": {"name": "r²SCAN, with Bader's analysis of the density", "program": "our DFT code", "known_error": "In our tests on over 100 crystals, our DFT code's and VASP's mean charges of an element differed by 0.01 e in the median, and by about 0.3 e at most, in perchlorates, where our DFT code's match a calculation with all the electrons."}, "notes": ["A Bader charge is not an oxidation state: in a salt it's usually smaller, and in an alloy it also counts how the atoms share the space.", "Our own script averages the atoms' charges, and gives any maximum of the density on a bond between two like atoms of a non-metal or metalloid to those atoms.", "Electrons between the atoms, as in an electride, count as an atom's unless the density has a maximum there.", "The values leave out spin–orbit coupling."], "values": {"mean_charges_e": {"Hf": 1.5, "Ti": 1.36, "In": -0.9, "N": -2.0}, "mean_basin_volumes_Å3": {"Hf": 14.4, "Ti": 10.9, "In": 25.3, "N": 12.0}}, "structure": {"cell": {"a": 9.545, "b": 5.514, "c": 14.896, "beta": 102.33}, "sites": [["Hf", "8f", 0.1117, 0.0836, 0.0853], ["Hf", "8f", 0.2218, 0.083, 0.4148], ["Ti", "8f", 0.057, 0.4171, 0.9218], ["In", "4e", 0, 0.9031, 0.25], ["In", "8f", 0.16, 0.4233, 0.2499], ["N", "4c", 0.25, 0.25, 0], ["N", "8f", 0.0824, 0.2523, 0.5]], "relaxed_in": "r²SCAN", "starting_structure": "a calculated one from the Open Quantum Materials Database"}, "ground_state": {"method": "r²SCAN", "program": "our DFT code", "energy_above_hull_meV_per_atom": 13, "magnetic_order": "none"}, "run_times": {"this_property": ["Our DFT code, r²SCAN single point with Bader charges (24 atoms, 243 k-points): 64 s on 16 vCPUs (Intel Xeon)."]}}